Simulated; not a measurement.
{"material": "amorphous GeO₂", "defect": "O vacancy", "method": "These results are calculated by density functional theory, in the hybrid HSE06 unless a key names another functional. The film is modelled by 6 periodic cells, with no surface, which were chosen from 11 for a low energy and a wide gap. First the learned potential PET-MAD-S 1.6 quenched them from the melt at about 60 K/ps, with springs to keep hot anions from pairing. r²SCAN then aged each by keeping whichever of over 100 local disturbances lowered it, and r²SCAN+rVV10 relaxed it to zero stress. Plain r²SCAN then relaxed its atoms once more. Each site is a random O atom of a cell. The film only relaxes about the defect, and isn't melted or annealed with it. The search can move the defect by a bond or more, and to another place at each charge. Our plane-wave PAW DFT code relaxed each charge at fixed volume and spin, first in r²SCAN (500 eV) from distorted starts and from the neighbouring charges' structures, and then in HSE06 (450 eV) from the best of those, at the k-point (¼, ¼, ¼), with Γ too for the band edges. Spin–orbit coupling and zero-point motion are left out. Charged cells have Kumagai and Oba's correction, and vertical levels that of Gake et al., both in our own code, with the film's dielectric constants from perturbation theory in r²SCAN, at Γ in one to three of its cells.", "known_error": "In our tests, mostly on vacancies, H and main-group guests in oxides and nitrides, a site's thermodynamic level in HSE06 moved by 0.05 eV in VASP at the same structures (root mean square), by 0.2 in a cell four times as large, and by 0.2 with 60% more starts, which moved a mean of six sites by 0.1. Most hardly moved, and a few by 1 eV or more. Those starts moved HSE06's vertical levels by 0.4 eV, and formation energies in both HSE06 and r²SCAN by 0.2, apart from two sites in Si₃N₄. Where we compared them, HSE06's gaps of such cells lay from about 1.5 eV under measured ones (SiO₂ and AlN) to about 1 over (Nb₂O₅), so whether a level near an edge is in a real film's gap isn't settled.", "check_against_measurements": "In HSE06, eleven vertical levels in amorphous oxides were 0.9 eV from measured absorption, photoemission and detrapping energies (root mean square), which misses our bar of 0.6, though an absorption also has the attraction that these leave out. The error in a change was 1.2 eV, against 2.1 for predicting none. HSE06's thermodynamic levels in two silicate glasses failed against redox potentials in melts: under 80% of pairs were in order, and changes were worse than predicting none. A melt compensates each charge and these cells don't, and the errors follow the defect's charge, by about 1 eV for each unit.", "definitions": "A level is the Fermi level at which two relaxed charges are equal in energy, whatever barrier lies between them. A vertical level keeps the atoms of its first charge, and has no attraction between electron and hole. Each method's edges are its own highest filled and lowest empty levels of the same cell with nothing added. They can be tail states, and they and the film's own traps can lie on the miscoordinated atoms that a fast quench leaves. U is the level at which a charge gains an electron less that at which it loses one. It is given only at sites where every carrier is on or beside the defect, so its mean needn't be the difference of the mean levels. A carrier counts as spread if under about half of it lies in a sphere of 15 atoms' volume. So small a cell can't hold a shallow, hydrogen-like state. A state with no unpaired electron is spin-restricted. Each method has its own state of each charge, which is the lowest that it found, except that one with a spread carrier has to be 0.7 eV lower to count, and one with a carrier trapped elsewhere 0.5 eV. Charges that weren't tried can be lower, as the film itself can trap further carriers. A bond is any contact within 0.45 Å of the covalent radii's sum that no third atom bridges at over 80°. Formation energies have the Fermi level at the method's own valence edge, and exchange atoms with O₂ molecules. They leave out what the glass itself gained, where undoing the defect shows a gain. That as first relaxed is of the vacancy where it was made, with no search. An atom's spin or share is that in its Voronoi cell.", "charges_tried": ["+2", "+1", "0", "−1", "−2"], "site": "2 of 6", "place_angstrom": [1.73, 12.87, -0.7], "bonds_of_the_O_that_was_there_in_r2scan": "Ge at 1.75, Ge at 1.77 Å", "the_host_cells_atoms_by_number_of_bonds_in_r2scan": {"Ge": {"4": 36}, "O": {"2": 72}}, "structure_before_relaxing_made_from_the_r2scan_host": {"lattice_angstrom": [[11.994, -0.055, -0.457], [-0.064, 13.009, -0.021], [-0.457, 0.013, 11.754]], "positions_angstrom": {"Ge1": [7.3, 2.34, 7.74], "Ge2": [1.09, 11.44, 0.11], "Ge3": [5.47, 3.15, 1.85], "Ge4": [3.83, 7.28, 7.82], "Ge5": [9.53, 8.63, 2.75], "Ge6": [8.11, 8.25, 7.25], "Ge7": [3.83, 7.45, 4.79], "Ge8": [6.72, 4.62, 4.1], "Ge9": [0.98, 6.2, 7.11], "Ge10": [3.81, 0.71, 3.23], "Ge11": [1.48, 1.6, 10.77], "Ge12": [1.47, 12.85, 5.11], "Ge13": [7.43, 9.04, 10.18], "Ge14": [3.12, 9.73, 11.31], "Ge15": [3.67, 4.79, 3.41], "Ge16": [11.74, 3.31, 0.39], "Ge17": [9.01, 2.86, 5.45], "Ge18": [10.55, 12.72, -0.31], "Ge19": [7.4, 6.18, 11.47], "Ge20": [8.37, 11.04, 0.94], "Ge21": [4.8, 7.33, 10.65], "Ge22": [1.98, 1.33, 7.74], "Ge23": [4.63, 1.23, 11.28], "Ge24": [10.37, 5.74, 1.64], "Ge25": [10.98, 8.35, 5.73], "Ge26": [3.99, 10.48, 8.29], "Ge27": [5.05, 0.28, 8.36], "Ge28": [9.55, 2.2, 9.81], "Ge29": [11.16, 3.31, 3.51], "Ge30": [7.72, 5.34, 8.5], "Ge31": [1.89, 3.65, 5.6], "Ge32": [5.19, 11.58, 1.57], "Ge33": [1.78, 9.92, 6.02], "Ge34": [0.87, 13.34, 2.28], "Ge35": [10.55, 4.41, 7.74], "Ge36": [6.94, 7.78, 4.35], "O37": [7.86, 2.24, 9.4], "O38": [2.5, 1.13, 2.12], "O39": [5.7, 6.48, 11.89], "O40": [-1.41, 2.97, 9.07], "O41": [10.24, 8.97, 4.3], "O42": [6.8, 4.12, 2.42], "O43": [7.4, 3.29, 4.96], "O44": [4.49, 12.12, 3.08], "O45": [7.03, 4.07, 7.52], "O46": [4.67, 12.85, 0.51], "O47": [6.0, 2.44, 0.37], "O48": [1.86, 9.96, -0.32], "O49": [9.89, 4.22, 6.12], "O50": [8.22, 7.65, 10.91], "O51": [9.85, 2.27, 4.05], "O52": [0.22, 9.52, 6.7], "O53": [3.33, 0.41, 8.34], "O54": [7.82, 8.27, 2.91], "O55": [1.02, 1.81, 9.09], "O56": [7.39, 8.74, 5.74], "O57": [11.37, 11.22, -0.68], "O58": [2.59, 8.61, 5.21], "O59": [0.21, 3.27, 5.37], "O60": [2.58, 3.56, 4.01], "O61": [3.15, 2.06, 10.89], "O62": [9.46, 5.46, 8.6], "O63": [4.46, 10.11, 1.01], "O64": [5.26, 8.08, 3.99], "O65": [5.27, 11.62, 7.91], "O66": [11.98, 2.78, 2.06], "O67": [4.09, 4.27, 1.8], "O68": [0.99, 0.32, 6.7], "O69": [3.06, 6.42, 3.59], "O70": [5.6, 0.65, 9.97], "O71": [11.61, 5.08, 0.57], "O72": [0.65, 2.89, 11.63], "O73": [2.58, 10.77, 7.31], "O74": [4.51, 8.89, 7.85], "O75": [4.41, 6.71, 6.28], "O76": [2.59, 2.71, 6.87], "O77": [0.31, 13.44, 3.92], "O78": [5.04, 4.74, 4.51], "O79": [6.9, 11.31, 1.81], "O80": [9.74, 2.93, 11.39], "O81": [2.06, 7.32, 7.94], "O82": [3.62, 10.73, 9.97], "O83": [7.93, 9.41, 8.55], "O84": [9.83, 8.08, 7.01], "O85": [5.72, 8.79, 10.31], "O86": [9.55, 10.11, 1.82], "O87": [4.5, 6.4, 9.18], "O88": [2.08, 5.3, 6.12], "O89": [3.26, 7.99, 11.12], "O90": [7.21, 6.86, 7.81], "O91": [7.19, 5.08, 10.13], "O92": [11.65, 13.74, 0.64], "O93": [10.46, 4.89, 3.18], "O94": [1.53, 11.14, 4.8], "O95": [1.25, 11.67, 1.85], "O96": [-2.0, 0.58, 10.39], "O97": [11.81, 6.82, 5.54], "O98": [8.61, 1.74, 6.73], "O99": [5.07, 1.9, 3.04], "O100": [8.75, 5.49, 1.02], "O101": [12.15, 5.08, 7.77], "O102": [9.11, 12.6, 0.67], "O103": [3.1, 0.61, 4.83], "O104": [7.48, 6.12, 4.56], "O105": [7.74, 10.5, 11.05], "O106": [5.89, 1.41, 7.34], "O107": [10.54, 7.45, 1.95]}}, "gap_in_hse06_ev": 5.3, "gap_in_r2scan_ev": 4.03, "levels": [{"charges": "+2/+1", "above_valence_edge_in_hse06_ev": 2.14, "below_conduction_edge_in_hse06_ev": 3.16, "above_valence_edge_in_r2scan_ev": 1.28}, {"charges": "+1/0", "above_valence_edge_in_hse06_ev": 2.62, "below_conduction_edge_in_hse06_ev": 2.68, "above_valence_edge_in_r2scan_ev": 1.66}, {"charges": "0/−1", "above_valence_edge_in_hse06_ev": 4.97, "below_conduction_edge_in_hse06_ev": 0.34, "above_valence_edge_in_r2scan_ev": 4.04}, {"charges": "−1/−2", "above_valence_edge_in_hse06_ev": 4.55, "below_conduction_edge_in_hse06_ev": 0.76, "above_valence_edge_in_r2scan_ev": 3.63}, {"charges": "0/−2", "above_valence_edge_in_hse06_ev": 4.76, "below_conduction_edge_in_hse06_ev": 0.55, "above_valence_edge_in_r2scan_ev": 3.84}], "vertical_levels": [{"from_charge": "+1", "to_charge": "+2", "above_valence_edge_in_hse06_ev": -0.31, "below_conduction_edge_in_hse06_ev": 5.61, "notes_on_hse06": ["Here it lies within the valence band."]}, {"from_charge": "+1", "to_charge": "0", "above_valence_edge_in_hse06_ev": 4.09, "below_conduction_edge_in_hse06_ev": 1.22}, {"from_charge": "0", "to_charge": "+1", "above_valence_edge_in_hse06_ev": -0.22, "below_conduction_edge_in_hse06_ev": 5.52, "notes_on_hse06": ["Here it lies within the valence band."]}, {"from_charge": "−1", "to_charge": "0", "above_valence_edge_in_hse06_ev": 2.4, "below_conduction_edge_in_hse06_ev": 2.9}, {"from_charge": "−1", "to_charge": "−2", "above_valence_edge_in_hse06_ev": 6.02, "below_conduction_edge_in_hse06_ev": -0.71, "notes_on_hse06": ["Here it lies within the conduction band."]}, {"from_charge": "−2", "to_charge": "−1", "above_valence_edge_in_hse06_ev": 3.31, "below_conduction_edge_in_hse06_ev": 1.99}], "u_by_charge_in_hse06_ev": {"+1": 0.48, "0": 2.34, "−1": -0.42}, "neutral_formation_energy_as_first_relaxed_in_hse06_ev": 3.49, "neutral_formation_energy_as_first_relaxed_in_r2scan_ev": 3.52, "states_in_hse06": [{"charge": "+2", "unpaired_electrons": 0, "lowest_of_the_charges_tried_at_fermi_levels": "below 2.14 eV", "formation_energy_in_hse06_ev": -1.66, "formation_energy_in_r2scan_ev": 0.27, "correction_included_in_hse06_ev": 1.02, "O_atoms_that_moved_over_1.2_angstrom_and_may_have_moved_the_defect": 1, "unpaired_electrons_tried_in_either_method": [0], "starts": {"HSE06": 1, "r²SCAN": 16}, "largest_force_ev_per_angstrom": 0.033, "relaxed_positions_of_atoms_that_moved_over_0.15_angstrom": {"Ge2": [1.06, 11.44, 0.3], "Ge5": [9.57, 8.62, 2.9], "Ge6": [8.12, 8.36, 7.4], "Ge10": [3.69, 0.73, 3.08], "Ge11": [1.72, 1.48, 11.81], "Ge12": [1.09, 12.69, 4.97], "Ge13": [7.3, 9.08, 10.28], "Ge15": [3.67, 4.94, 3.21], "Ge18": [10.44, 12.59, -0.46], "Ge20": [8.34, 11.02, 1.09], "Ge22": [2.63, 1.25, 6.6], "Ge25": [10.95, 8.45, 5.91], "Ge28": [9.59, 2.1, 9.69], "Ge29": [11.07, 3.2, 3.46], "Ge31": [1.81, 3.87, 5.27], "Ge34": [0.42, 13.53, 2.27], "Ge35": [10.63, 4.2, 7.66], "O38": [2.25, 1.19, 1.97], "O40": [-1.26, 2.74, 8.97], "O44": [4.26, 12.13, 3.02], "O46": [4.74, 12.98, 0.64], "O48": [1.91, 9.98, 0.09], "O49": [9.97, 4.07, 6.04], "O52": [0.3, 9.52, 6.84], "O53": [3.44, 0.65, 7.96], "O54": [7.88, 8.21, 3.07], "O55": [1.41, -0.14, 11.25], "O59": [0.25, 3.12, 5.19], "O60": [2.39, 3.84, 3.64], "O61": [3.18, 2.03, 11.09], "O62": [9.56, 5.24, 8.55], "O63": [4.63, 10.15, 0.91], "O64": [5.29, 8.21, 4.13], "O65": [5.23, 11.56, 8.07], "O66": [11.8, 2.55, 1.97], "O67": [4.19, 4.38, 1.64], "O68": [1.09, 0.42, 6.56], "O69": [3.19, 6.59, 3.44], "O73": [2.7, 10.9, 7.09], "O76": [2.77, 2.93, 6.41], "O77": [-0.04, 13.47, 3.93], "O78": [4.91, 4.64, 4.42], "O79": [6.9, 11.44, 2.0], "O80": [9.8, 2.95, 11.21], "O82": [3.29, 10.63, 9.91], "O83": [7.78, 9.5, 8.67], "O84": [9.84, 8.41, 7.24], "O88": [1.87, 5.48, 5.84], "O90": [7.36, 6.87, 7.9], "O92": [11.55, 13.74, 0.34], "O94": [1.28, 11.02, 4.74], "O95": [0.98, 11.87, 2.01], "O96": [-2.22, 0.43, 10.27], "O97": [11.58, 6.84, 5.79], "O99": [4.86, 1.97, 2.95], "O101": [12.25, 4.83, 7.65], "O103": [2.8, 0.61, 4.7], "O104": [7.33, 6.1, 4.72], "O105": [7.53, 10.5, 11.24], "O107": [10.56, 7.42, 2.09]}}, {"charge": "+1", "unpaired_electrons": 1, "carriers": "on or beside the defect", "lowest_of_the_charges_tried_at_fermi_levels": "above 2.14 eV and below 2.62 eV", "formation_energy_in_hse06_ev": 0.48, "formation_energy_in_r2scan_ev": 1.55, "correction_included_in_hse06_ev": 0.29, "O_atoms_that_moved_over_1.2_angstrom_and_may_have_moved_the_defect": 3, "atoms_with_most_spin": [{"atom": "Ge2", "spin": 0.62, "from_where_the_vacancy_was_made_angstrom": 3.3, "bonds": "O at 1.75, O at 1.79, O at 1.80 Å"}, {"atom": "O48", "spin": 0.13, "from_where_the_vacancy_was_made_angstrom": 2.9, "bonds": "Ge at 1.73, Ge at 1.75 Å"}], "unpaired_electrons_tried_in_either_method": [1], "starts": {"HSE06": 1, "r²SCAN": 24}, "largest_force_ev_per_angstrom": 0.009, "relaxed_positions_of_atoms_that_moved_over_0.15_angstrom": {"Ge1": [7.38, 2.13, 7.64], "Ge2": [0.63, 10.07, 0.84], "Ge3": [5.16, 3.33, 1.81], "Ge4": [3.7, 7.34, 7.99], "Ge7": [3.84, 7.54, 4.96], "Ge10": [4.07, 0.53, 3.31], "Ge11": [1.32, 1.46, 11.03], "Ge14": [3.36, 9.92, 11.66], "Ge15": [3.59, 4.87, 3.67], "Ge16": [11.79, 3.33, 0.22], "Ge17": [9.01, 2.83, 5.28], "Ge18": [11.12, 12.34, -0.74], "Ge20": [8.85, 11.04, 0.84], "Ge21": [4.79, 7.43, 10.81], "Ge22": [1.79, 1.22, 7.84], "Ge26": [3.81, 10.54, 8.51], "Ge28": [9.8, 1.88, 9.53], "Ge29": [11.19, 3.1, 3.32], "Ge30": [7.68, 5.15, 8.5], "Ge31": [1.75, 3.63, 5.75], "Ge32": [5.87, 11.79, 1.64], "Ge34": [1.11, 12.85, 2.15], "Ge35": [10.53, 4.27, 7.64], "O37": [8.09, 1.84, 9.22], "O38": [2.86, 0.16, 2.06], "O40": [-1.23, 2.73, 8.78], "O42": [6.6, 4.17, 2.3], "O43": [7.43, 3.34, 4.8], "O44": [5.14, 12.22, 3.18], "O45": [7.0, 3.84, 7.58], "O46": [5.83, 13.16, 0.59], "O47": [5.28, 2.88, 0.15], "O48": [2.36, 10.33, 0.75], "O51": [9.84, 2.16, 3.9], "O53": [3.29, 0.42, 8.08], "O54": [7.85, 8.43, 2.91], "O55": [0.93, 1.19, 9.37], "O57": [11.8, 10.77, -1.03], "O58": [2.67, 8.76, 5.33], "O59": [0.18, 3.12, 5.21], "O60": [2.69, 3.51, 4.3], "O61": [2.91, 0.9, 11.25], "O62": [9.41, 5.07, 8.7], "O63": [5.13, 10.39, 0.93], "O65": [5.18, 11.62, 8.3], "O66": [11.88, 2.57, 1.81], "O67": [3.81, 4.44, 2.0], "O68": [0.91, 0.39, 6.58], "O69": [2.98, 6.48, 3.85], "O70": [5.37, 1.18, 9.79], "O71": [11.54, 5.05, 0.44], "O72": [0.86, 3.03, 11.62], "O73": [2.5, 10.87, 7.41], "O74": [4.33, 8.95, 8.08], "O75": [4.33, 6.79, 6.47], "O76": [2.13, 2.81, 7.24], "O77": [0.59, 13.52, 3.68], "O78": [5.09, 4.87, 4.57], "O79": [7.56, 11.46, 1.9], "O80": [10.04, 2.59, 11.11], "O81": [1.94, 7.32, 8.05], "O82": [3.25, 10.76, 10.14], "O86": [9.88, 9.86, 1.61], "O87": [4.34, 6.51, 9.39], "O89": [3.37, 8.17, 11.5], "O90": [7.32, 6.65, 7.7], "O92": [12.61, 13.34, -0.07], "O93": [10.54, 4.71, 3.05], "O95": [0.32, 11.32, 2.07], "O96": [-1.64, 0.27, 10.07], "O98": [8.64, 1.66, 6.51], "O99": [4.9, 1.99, 2.92], "O102": [9.87, 12.43, 0.46], "O103": [3.25, 0.55, 4.86], "O104": [7.54, 6.15, 4.32], "O105": [7.92, 10.5, 11.01], "O106": [6.02, 1.15, 7.2], "O107": [10.54, 7.3, 2.02]}}, {"charge": "0", "unpaired_electrons": 0, "carriers": "on or beside the defect", "lowest_of_the_charges_tried_at_fermi_levels": "above 2.62 eV and below 4.76 eV", "formation_energy_in_hse06_ev": 3.1, "formation_energy_in_r2scan_ev": 3.21, "O_atoms_that_moved_over_1.2_angstrom_and_may_have_moved_the_defect": 1, "shortest_new_or_shortened_unbridged_contacts_between_the_films_cations": ["Ge11–Ge22 at 2.52 Å"], "other_minima": [{"uncorrected_energy_over_this_in_hse06_ev": 0.39, "unpaired_electrons": 0}], "unpaired_electrons_tried_in_either_method": [0, 2], "starts": {"HSE06": 2, "r²SCAN": 38}, "largest_force_ev_per_angstrom": 0.043, "relaxed_positions_of_atoms_that_moved_over_0.15_angstrom": {"Ge1": [7.36, 2.24, 7.61], "Ge11": [1.42, 1.5, 10.47], "Ge16": [11.78, 3.32, 0.23], "Ge22": [1.83, 1.35, 7.99], "Ge28": [9.66, 2.1, 9.7], "Ge29": [11.24, 3.34, 3.37], "O37": [7.99, 2.11, 9.24], "O40": [-1.24, 2.79, 8.93], "O51": [9.89, 2.34, 3.87], "O53": [3.31, 0.43, 8.17], "O55": [1.23, -0.18, 10.95], "O60": [2.71, 3.52, 4.19], "O62": [9.46, 5.19, 8.65], "O66": [12.06, 2.84, 1.91], "O71": [11.63, 5.09, 0.41], "O72": [0.57, 2.79, 11.35], "O73": [2.49, 10.68, 7.49], "O76": [2.31, 2.82, 7.15], "O80": [9.79, 2.9, 11.25], "O90": [7.3, 6.74, 7.73], "O93": [10.6, 4.94, 3.05], "O94": [1.64, 11.25, 4.93], "O98": [8.66, 1.69, 6.55], "O106": [5.96, 1.29, 7.25], "O107": [10.48, 7.47, 1.81]}}, {"charge": "−1", "unpaired_electrons": 1, "carriers": "on or beside the defect", "formation_energy_in_hse06_ev": 8.07, "formation_energy_in_r2scan_ev": 7.25, "correction_included_in_hse06_ev": 0.32, "O_atoms_that_moved_over_1.2_angstrom_and_may_have_moved_the_defect": 1, "atoms_with_most_spin": [{"atom": "Ge11", "spin": 0.53, "from_where_the_vacancy_was_made_angstrom": 1.9, "bonds": "O at 1.76, O at 1.80, O at 1.80 Å"}, {"atom": "O55", "spin": 0.13, "from_where_the_vacancy_was_made_angstrom": 3.2, "bonds": "Ge at 1.72, Ge at 1.80 Å"}, {"atom": "O72", "spin": 0.12, "from_where_the_vacancy_was_made_angstrom": 3.4, "bonds": "Ge at 1.74, Ge at 1.80 Å"}], "unpaired_electrons_tried_in_either_method": [1], "starts": {"HSE06": 1, "r²SCAN": 33}, "largest_force_ev_per_angstrom": 0.026, "relaxed_positions_of_atoms_that_moved_over_0.15_angstrom": {"Ge1": [7.43, 2.1, 7.74], "Ge2": [0.53, 9.67, 0.85], "Ge3": [5.21, 3.33, 1.69], "Ge4": [3.69, 7.29, 7.99], "Ge6": [8.16, 8.15, 7.36], "Ge7": [3.81, 7.57, 4.98], "Ge10": [3.97, 0.55, 3.24], "Ge11": [1.28, 1.66, 10.7], "Ge12": [1.56, 13.01, 5.08], "Ge14": [3.23, 10.0, 11.67], "Ge15": [3.6, 5.03, 3.36], "Ge18": [11.07, 12.29, -0.49], "Ge20": [8.73, 11.04, 0.92], "Ge21": [4.73, 7.46, 10.83], "Ge22": [2.11, 1.57, 7.58], "Ge26": [3.92, 10.48, 8.54], "Ge28": [9.79, 1.82, 9.69], "Ge29": [11.13, 3.1, 3.37], "Ge30": [7.8, 5.15, 8.59], "Ge31": [1.81, 3.76, 5.4], "Ge32": [5.73, 11.74, 1.71], "Ge33": [1.78, 10.05, 6.24], "Ge34": [1.04, 12.52, 2.21], "Ge35": [10.59, 4.17, 7.7], "O37": [8.09, 1.76, 9.31], "O38": [2.81, -0.09, 2.1], "O40": [-1.26, 2.65, 8.89], "O41": [10.14, 9.02, 4.4], "O42": [6.66, 4.05, 2.35], "O44": [5.17, 12.36, 3.25], "O45": [7.11, 3.83, 7.69], "O46": [5.7, 13.05, 0.58], "O47": [5.5, 2.79, 0.08], "O48": [2.12, 10.51, 0.26], "O51": [9.8, 2.14, 3.98], "O52": [0.14, 9.69, 6.69], "O53": [3.35, 0.42, 7.9], "O55": [1.57, 2.3, 9.05], "O56": [7.43, 8.62, 5.85], "O57": [11.44, 10.65, -0.79], "O58": [2.61, 8.72, 5.47], "O59": [0.21, 3.13, 5.2], "O60": [2.4, 3.84, 3.78], "O61": [2.85, 1.12, 11.29], "O62": [9.54, 5.11, 8.72], "O63": [4.89, 10.34, 1.16], "O64": [5.26, 8.17, 4.2], "O65": [5.21, 11.57, 8.05], "O66": [11.81, 2.59, 1.87], "O67": [4.03, 4.64, 1.72], "O68": [0.99, 0.64, 6.6], "O69": [3.07, 6.66, 3.67], "O70": [5.37, 1.0, 9.78], "O72": [0.8, 3.13, 11.63], "O73": [2.41, 10.7, 7.71], "O74": [4.37, 8.89, 8.03], "O75": [4.3, 6.72, 6.45], "O76": [2.7, 2.89, 6.6], "O77": [0.53, 13.34, 3.72], "O79": [7.4, 11.36, 1.99], "O80": [9.93, 2.71, 11.18], "O81": [1.93, 7.24, 8.04], "O82": [3.72, 10.85, 10.21], "O86": [9.73, 9.85, 1.69], "O87": [4.3, 6.49, 9.42], "O88": [1.91, 5.39, 5.96], "O89": [3.32, 8.24, 11.46], "O90": [7.38, 6.65, 7.82], "O92": [12.34, 13.24, 0.32], "O93": [10.41, 4.69, 3.15], "O94": [1.82, 11.29, 5.04], "O95": [0.48, 10.91, 2.28], "O96": [-1.59, 0.26, 10.27], "O98": [8.66, 1.63, 6.58], "O99": [4.66, 2.08, 2.77], "O101": [12.13, 4.96, 7.68], "O102": [9.67, 12.46, 0.58], "O103": [3.2, 0.73, 4.79], "O106": [6.06, 1.18, 7.22], "O107": [10.53, 7.29, 2.22]}}, {"charge": "−2", "unpaired_electrons": 0, "carriers": "on or beside the defect", "lowest_of_the_charges_tried_at_fermi_levels": "above 4.76 eV", "formation_energy_in_hse06_ev": 12.62, "formation_energy_in_r2scan_ev": 10.88, "correction_included_in_hse06_ev": 1.24, "unpaired_electrons_tried_in_either_method": [0], "starts": {"HSE06": 1, "r²SCAN": 34}, "largest_force_ev_per_angstrom": 0.032, "relaxed_positions_of_atoms_that_moved_over_0.15_angstrom": {"Ge1": [7.47, 2.08, 7.76], "Ge2": [0.55, 9.7, 0.86], "Ge3": [5.35, 3.25, 1.73], "Ge4": [3.72, 7.29, 7.94], "Ge6": [8.17, 8.14, 7.34], "Ge10": [4.01, 0.52, 3.23], "Ge11": [2.21, 3.06, 10.39], "Ge12": [1.6, 12.97, 5.07], "Ge14": [3.24, 9.96, 11.62], "Ge16": [11.83, 3.39, 0.24], "Ge18": [11.09, 12.32, -0.48], "Ge20": [8.73, 11.06, 0.9], "Ge21": [4.74, 7.43, 10.78], "Ge22": [1.99, 1.48, 7.68], "Ge26": [3.95, 10.48, 8.49], "Ge28": [9.86, 1.83, 9.69], "Ge29": [11.13, 3.12, 3.34], "Ge30": [7.83, 5.15, 8.59], "Ge31": [1.82, 3.69, 5.44], "Ge32": [5.7, 11.67, 1.69], "Ge33": [1.8, 10.02, 6.18], "Ge34": [1.07, 12.58, 2.18], "Ge35": [10.59, 4.2, 7.68], "O37": [8.14, 1.74, 9.32], "O38": [2.84, -0.01, 2.05], "O40": [-1.33, 2.67, 8.81], "O41": [10.11, 9.02, 4.41], "O44": [5.13, 12.25, 3.24], "O45": [7.17, 3.82, 7.7], "O46": [5.55, 12.95, 0.56], "O47": [5.79, 2.69, 0.17], "O48": [2.13, 10.49, 0.18], "O51": [9.81, 2.14, 3.96], "O52": [0.16, 9.68, 6.65], "O53": [3.35, 0.42, 7.92], "O55": [1.27, 2.01, 9.11], "O56": [7.42, 8.63, 5.85], "O57": [11.43, 10.67, -0.75], "O58": [2.59, 8.66, 5.41], "O59": [0.2, 3.14, 5.19], "O60": [2.48, 3.73, 3.83], "O61": [2.91, 1.48, 11.2], "O62": [9.57, 5.19, 8.68], "O63": [4.89, 10.24, 1.13], "O64": [5.26, 8.15, 4.17], "O66": [11.84, 2.65, 1.85], "O67": [4.1, 4.51, 1.75], "O68": [0.99, 0.53, 6.58], "O69": [3.1, 6.57, 3.63], "O70": [5.44, 0.92, 9.82], "O71": [11.43, 5.1, 0.55], "O72": [0.82, 3.35, 11.6], "O73": [2.42, 10.66, 7.67], "O74": [4.41, 8.89, 7.96], "O75": [4.31, 6.69, 6.41], "O76": [2.61, 2.82, 6.69], "O77": [0.58, 13.35, 3.71], "O79": [7.38, 11.35, 1.95], "O80": [9.97, 2.75, 11.16], "O82": [3.76, 10.8, 10.17], "O86": [9.74, 9.89, 1.71], "O87": [4.34, 6.47, 9.35], "O88": [1.93, 5.35, 5.94], "O89": [3.31, 8.2, 11.38], "O90": [7.37, 6.65, 7.82], "O92": [12.29, 13.29, 0.35], "O93": [10.38, 4.7, 3.16], "O94": [1.88, 11.25, 4.99], "O95": [0.59, 10.94, 2.28], "O96": [-1.58, 0.25, 10.25], "O98": [8.67, 1.6, 6.56], "O99": [4.83, 2.01, 2.85], "O100": [8.64, 5.53, 1.11], "O101": [12.15, 4.96, 7.67], "O102": [9.64, 12.48, 0.55], "O103": [3.25, 0.69, 4.79], "O106": [6.07, 1.2, 7.23], "O107": [10.51, 7.3, 2.23]}}]}